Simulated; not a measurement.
{"formula": "CuTiPSe5", "space_group": "P-1", "property": "point defect", "of": {"defect": "F on Se's site", "site": ["Se", "2i", 0.275, 0.4438, 0.6717]}, "method": {"name": "HSE06 supercell at one k-point, with the atoms held where r²SCAN+rVV10 left them after a search in PBEsol, and corrected for its size", "program": "VASP 6.6.1, with our DFT code for the band gap and the permittivities, and pydefect 0.10.1 for the correction"}, "notes": ["Only the nearest neighbours are listed, so longer bonds may be left out.", "The remaining notes are on the crystal's structure and ground state.", "r²SCAN+rVV10 puts Cu's and Ag's filled d levels too high, so such a compound's gap is typically 0.6 to 1.1 eV too narrow, and can close."], "caution": "Some of these results are doubtful; see the notes after them.", "values": {"host_band_gap_eV": 0.93, "stable_charges": [1, 0, -1], "transition_levels": [{"charges": "+1/0", "above_valence_band_eV": 0.52, "below_conduction_band_eV": 0.42}, {"charges": "0/-1", "above_valence_band_eV": 0.75, "below_conduction_band_eV": 0.19}]}, "structure": {"cell": {"a": 7.29, "b": 7.202, "c": 15.276, "alpha": 78.32, "beta": 89.96, "gamma": 76.75}, "sites": [["Cu", "2i", 0.0355, 0.3471, 0.3714], ["Cu", "2i", 0.447, 0.732, 0.8628], ["Ti", "2i", 0.2256, 0.4997, 0.4998], ["Ti", "2i", 0.2727, 0.5028, 0.9999], ["P", "2i", 0.0649, 0.2148, 0.1554], ["P", "2i", 0.4636, 0.6578, 0.6478], ["Se", "2i", 0.0088, 0.4596, 0.8848], ["Se", "2i", 0.0616, 0.2289, 0.529], ["Se", "2i", 0.0925, 0.0806, 0.2943], ["Se", "2i", 0.1534, 0.8667, 0.9257], ["Se", "2i", 0.2516, 0.5549, 0.3283], ["Se", "2i", 0.275, 0.4438, 0.6717], ["Se", "2i", 0.3191, 0.1395, 0.0716], ["Se", "2i", 0.4122, 0.8996, 0.7113], ["Se", "2i", 0.4393, 0.7597, 0.4997], ["Se", "2i", 0.4754, 0.612, 0.1003]], "relaxed_in": "r²SCAN+rVV10", "starting_structure": "a guess, made by putting other elements into another crystal's structure, and relaxing or resizing it with learned potentials"}, "ground_state": {"method": "r²SCAN+rVV10", "program": "our DFT code", "energy_above_hull_meV_per_atom": 0, "magnetic_order": "none"}, "notes_on_the_results": {"notes": ["Charges from +1 to −1 were calculated, in a supercell of 96 atoms whose images lie 11.4 Å apart. There, at one mean-value k-point, away from Γ, VASP relaxed 13 defect structures with PBEsol, and then, with r²SCAN+rVV10, the best at each charge that the defect held. A relaxation stops, often at its first step in the second functional, once it is predicted to gain under 4 meV more in the first or 8 meV in the second, and that gain is counted. One that runs out of steps may have up to 50 meV left. The size correction (after Kumagai and Oba) uses a static permittivity of 6.7 to 19.0 by axis, from our DFT code's perturbation theory with r²SCAN. That functional gives this crystal a direct gap of only 0.40 eV, so the permittivity is a rough one, from a coarse k-mesh that avoids the points of high symmetry. Of three sites it is on the one that is lowest at a charge of +1, by 0.02 and 0.09 eV in PBEsol. Its other charges were started only there, and on another site its levels may differ. Of the ten sites that Se has, only three were calculated.", "VASP then ran HSE06 on four of the defect's structures and on the perfect cell, with the atoms held. Those are the states that were stable in r²SCAN or might become so, and the hybrid hasn't tested any other charge. The valence-band top is the perfect cell's highest level, moved by r²SCAN's step from its k-point to the true top, and the gap of 0.9 eV is HSE06's by our DFT code.", "As the Fermi level rises through the gap, the defect's charge goes from +1 to 0, then −1. (+1/0) lies 0.52 eV above the valence-band top and 0.42 eV below the conduction-band bottom. (0/−1) lies 0.75 eV above the valence-band top and 0.19 eV below the conduction-band bottom.", "Counting from the valence-band top, the study from r²SCAN+rVV10's energies, in the same gap, has (+1/0) at 0.41 eV; (0/−1) at 0.64 eV.", "At a charge of +1, it has 1 Ti at 1.84 Å, where Se had 1 P at 2.27 Å, 1 Cu at 2.42 Å and 1 Ti at 2.59 Å (of which 1 Cu is now 2.99 Å away and 1 P is now 2.58 Å away), and lies 0.7 Å off the site, and one Se atom has moved 0.9 Å away from the defect's site, and two Se have formed a bond of 2.53 Å. At a charge of 0, with one unpaired electron and 79% of the atoms' spin on two Ti, it has 1 Ti at 1.84 Å, where Se had 1 P at 2.27 Å, 1 Cu at 2.42 Å and 1 Ti at 2.59 Å (of which 1 Cu is now 2.93 Å away and 1 P is now 2.60 Å away), and lies 0.7 Å off the site, and one Se atom has moved 0.9 Å away from the defect's site, and two Se have formed a bond of 2.53 Å. At a charge of −1, it has 1 Ti at 1.83 Å, where Se had 1 P at 2.27 Å, 1 Cu at 2.42 Å and 1 Ti at 2.59 Å (of which 1 Cu is now 3.15 Å away and 1 P is now 2.68 Å away), and lies 0.8 Å off the site.", "The charge 0 is stable by only 0.11 eV, which is within this method's error, so it may not be stable at all."], "on_the_method": {"known_error": "Twenty donors' levels were 0.13 eV from measured ones on average, but the eight deeper than 0.1 eV were 0.3 off and the worst 1.2."}}, "run_times": {"this_property": ["Our DFT code, r²SCAN single point, 2 runs (32 atoms): 12 s (16 k-points) and 31 s (60 k-points) on 16 vCPUs (AMD EPYC).", "Our DFT code, r²SCAN single point with band energies, 3 runs (32 atoms): from 21 s (24 k-points, bands at 4 k-points) to 87 s (36 k-points, bands at 134 k-points) on 16 vCPUs, summing to 2.4 min.", "Our DFT code, HSE06 single point with band energies (32 atoms, 12 k-points, bands at 2 k-points): 5.8 min on 32 vCPUs (Intel Xeon).", "Our DFT code, HSE06 single point (32 atoms, 12 k-points): 4.2 min on 32 vCPUs (Intel Xeon).", "Our DFT code, r²SCAN DFPT permittivity and Born charges with their ground state (32 atoms, 12 k-points): 32 min on 16 vCPUs (AMD EPYC).", "Our DFT code, r²SCAN DFPT Γ-point phonons with their ground state (32 atoms, 12 k-points): 2.6 min on 16 vCPUs (AMD EPYC).", "pydefect, finite-size charge corrections, 17 runs: 2 to 5 s each on 4 vCPUs, summing to 42 s.", "Its runs, timed or not, include those on the perfect crystal, and the semilocal search for the defect's structures."]}}